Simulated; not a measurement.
{"formula": "Ca2Ni2Sn", "space_group": "C2/c", "property": "plasma frequency and Fermi velocity", "method": {"name": "r²SCAN", "program": "The DFT code and BoltzTraP2 26.3.1", "known_error": "In our tests on 28 metals, its plasma frequencies missed the measured ones by 13% in the median and were mostly too high, most of all in the magnets Fe and FeSn, at 1.7 and 2.6 times the measured."}, "notes": ["BoltzTraP2 interpolated the bands from 2114 irreducible k-points. The sums over the Fermi surface are at 300 K, without spin–orbit coupling. The plasma frequency is Drude's, unscreened. All electrons are taken to have one mean free path λ, which isn't calculated. Correlations that make electrons heavier are left out."], "structure": {"cell": {"a": 9.527, "b": 5.638, "c": 7.882, "beta": 102.62}, "sites": [["Ca", "8f", 0.1487, 0.137, 0.1479], ["Ni", "8f", 0.1397, 0.3564, 0.5001], ["Sn", "4e", 0, 0.6264, 0.25]], "relaxed_in": "r²SCAN", "starting_structure": "a calculated one from the Alexandria database"}, "values": {"plasma_frequency_eV": 3.03, "rms_fermi_velocity_1e5_m_per_s": 3.12, "resistivity_times_mean_free_path_1e-16_ohm_m2": 18.9, "lowest_plasma_frequency_eV": 2.3, "highest_plasma_frequency_eV": 4.07, "resistivity_times_mean_free_path_along_best_axis_1e-16_ohm_m2": 11.9, "resistivity_times_mean_free_path_along_worst_axis_1e-16_ohm_m2": 27.9}, "ground_state": {"method": "r²SCAN", "program": "dft", "energy_above_hull_meV_per_atom": 93, "magnetic_order": "none"}, "notes_on_the_results": {"notes": ["The plasma frequency is 4.07 eV at 8° from c, 2.38 along b and 2.30 at 8° from the normal to the bc plane, with a root mean square of 3.03. On their own k-mesh, these sums have 0.74 states per eV and atom at the Fermi level.", "The resistivity times λ is 11.9 × 10⁻¹⁶ Ω m² at 10° from c, 25.4 at 10° from the normal to the bc plane and 27.9 along b, with a harmonic mean of 18.9."]}, "run_times": {"this_property": ["r²SCAN single point with band energies, 8 runs (10 atoms, 240 k-points): from 16 s (bands at 113 k-points) to 34 s (bands at 1,057 k-points) on 16 vCPUs (AMD EPYC), summing to 3.6 min.", "BoltzTraP2, band interpolation and Boltzmann transport, 4 runs (10 atoms, 5 bands): from 3 s (113 irreducible k-points) to 19 s (2,114 irreducible k-points) on 4 vCPUs (AMD EPYC), summing to 30 s.", "Together these used 60 vCPU-minutes."]}}